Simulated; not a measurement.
{"formula": "C14H19CrNO2S2", "space_group": "P-1", "property": "relaxed structure and formation energy", "method": {"name": "r²SCAN+rVV10", "program": "dft", "known_error": "On molecular and organic crystals with hydrogen in our tests, none with a Hubbard U, it put 14 formation energies 0.1 eV per atom below their measured enthalpies, and made volumes 5% too small, on average. Its competing phases and elements may have used any of our builds. Put on one zero, their energies agreed within 0.13 meV per atom in nine of ten, but about one magnetic run in fifty ended in another state."}, "notes": ["The hull is built from a list of measured and predicted phases of these elements, in the same method. Most of those were relaxed by a learned potential and then loosely by DFT, which in a few left the potential's cell as it was.", "In our tests the cohesive energies of 22 transition metals missed by 0.4 eV per atom on average, and a compound carries its elements' errors in proportion.", "The formation energy leaves out zero-point energy, which matters with so much hydrogen.", "The cohesive energy is relative to free atoms, and not to free molecules.", "An organic compound can lie far above the hull and still keep, since its bonds change only over high barriers.", "The groups are judged by their atoms' distances, and leave out bonds to metals.", "A label such as H1 counts that element's sites, in the structure's order.", "Our list of phases has no other structure of this formula, so none was compared.", "In a crystal of molecules, the gap in r²SCAN+rVV10 was typically 35 to 45% narrower than by G₀W₀ in our tests."], "structure": {"cell": {"a": 7.601, "b": 9.873, "c": 10.007, "alpha": 79.55, "beta": 82.88, "gamma": 82.6}, "sites": [["N", "2i", 0.124, 0.2505, 0.146], ["H", "2i", 0.0203, 0.0715, 0.1321], ["H", "2i", 0.039, 0.4862, 0.8739], ["H", "2i", 0.0648, 0.8421, 0.5871], ["H", "2i", 0.0427, 0.3308, 0.3208], ["H", "2i", 0.0859, 1.0007, 0.6375], ["H", "2i", 0.0812, 0.5699, 0.2417], ["H", "2i", 0.1278, 0.0482, 0.3655], ["H", "2i", 0.1901, 0.5369, 0.0824], ["H", "2i", 0.2011, 0.7311, 0.9435], ["H", "2i", 0.2357, 0.6893, 0.7767], ["H", "2i", 0.2484, 0.6796, 0.3554], ["H", "2i", 0.2964, 0.8473, 0.8067], ["H", "2i", 0.2766, 0.8435, 0.1086], ["H", "2i", 0.3227, 0.4014, 0.3617], ["H", "2i", 0.3545, 0.227, 0.3356], ["H", "2i", 0.4285, 0.3603, 0.2043], ["H", "2i", 0.4282, 0.7793, 0.522], ["H", "2i", 0.4283, -0.0058, 0.6217], ["H", "2i", 0.4753, 0.0433, 0.1223], ["Cr", "2i", 0.3934, 0.2426, 0.7424], ["C", "2i", 0.0078, 0.9125, 0.6575], ["C", "2i", 0.0136, 0.8461, 0.8066], ["C", "2i", 0.0906, 0.5024, 0.1654], ["C", "2i", 0.141, 0.3539, 0.2334], ["C", "2i", 0.1974, 0.7735, 0.8353], ["C", "2i", 0.2055, 0.2595, 0.644], ["C", "2i", 0.2121, 0.2486, 0.0227], ["C", "2i", 0.3235, 0.3341, 0.2863], ["C", "2i", 0.3209, 0.7691, 0.3274], ["C", "2i", 0.3339, 0.8566, 0.1983], ["C", "2i", 0.3625, 0.4234, 0.6645], ["C", "2i", 0.4157, 0.8228, 0.4163], ["C", "2i", 0.4388, 0.9624, 0.2055], ["C", "2i", 0.4911, 0.9418, 0.3401], ["O", "2i", 0.0872, 0.2759, 0.5774], ["O", "2i", 0.3348, 0.5371, 0.6092], ["S", "2i", 0.1722, 0.1446, 0.9121], ["S", "2i", 0.3772, 0.3473, 0.9442]], "relaxed_in": "r²SCAN+rVV10", "before_relaxation": {"source": "a measured one from the Crystallography Open Database", "space_group": "P-1", "cell": {"a": 7.726, "b": 10.095, "c": 10.158, "alpha": 79.46, "beta": 83.3, "gamma": 82.67}, "sites": [["N", "2i", 0.1223, 0.2499, 0.1432], ["H", "2i", 0.011, 0.086, 0.1344], ["H", "2i", 0.015, 0.493, 0.87], ["H", "2i", 0.044, 0.855, 0.602], ["H", "2i", 0.057, 0.3306, 0.3062], ["H", "2i", 0.072, 0.986, 0.647], ["H", "2i", 0.095, 0.549, 0.226], ["H", "2i", 0.109, 0.051, 0.352], ["H", "2i", 0.176, 0.525, 0.092], ["H", "2i", 0.201, 0.734, 0.923], ["H", "2i", 0.226, 0.706, 0.78], ["H", "2i", 0.271, 0.695, 0.346], ["H", "2i", 0.282, 0.836, 0.809], ["H", "2i", 0.298, 0.843, 0.117], ["H", "2i", 0.328, 0.384, 0.349], ["H", "2i", 0.345, 0.236, 0.326], ["H", "2i", 0.415, 0.346, 0.213], ["H", "2i", 0.43, 0.786, 0.499], ["H", "2i", 0.431, 0.009, 0.629], ["H", "2i", 0.481, 0.03, 0.133], ["Cr", "2i", 0.3889, 0.2421, 0.7463], ["C", "2i", 0.0039, 0.9134, 0.6639], ["C", "2i", 0.0143, 0.8444, 0.8101], ["C", "2i", 0.0963, 0.4962, 0.1649], ["C", "2i", 0.1431, 0.3499, 0.2307], ["C", "2i", 0.1952, 0.771, 0.8343], ["C", "2i", 0.201, 0.2587, 0.6467], ["C", "2i", 0.2097, 0.2473, 0.0222], ["C", "2i", 0.3229, 0.3268, 0.2833], ["C", "2i", 0.3297, 0.7697, 0.3222], ["C", "2i", 0.3433, 0.8562, 0.1948], ["C", "2i", 0.3626, 0.4223, 0.6677], ["C", "2i", 0.4217, 0.8212, 0.4107], ["C", "2i", 0.4458, 0.9586, 0.2036], ["C", "2i", 0.496, 0.9375, 0.3367], ["O", "2i", 0.0839, 0.2742, 0.5816], ["O", "2i", 0.3404, 0.5335, 0.6136], ["S", "2i", 0.1709, 0.1451, 0.913], ["S", "2i", 0.3728, 0.344, 0.946]]}}, "values": {"formation_energy_eV_per_atom": -0.185, "energy_above_hull_meV_per_atom": 192, "cohesive_energy_eV_per_atom": 4.61, "band_gap_eV": 2.34, "gap_is_direct": false, "least_direct_gap_eV": 2.36, "density_g_per_cm3": 1.59, "volume_Å3_per_atom": 9.34, "magnetic_order": "none", "covalent_groups_of_non_metals_per_formula_unit": {"C7H14NS2": 1, "C5H5": 1, "CO": 2}, "dimensions_of_bonding": 0, "is_polar": false, "nearest_neighbours_Å": {"H–C": 1.08, "C–O": 1.16, "N–C": 1.33, "C–S": 1.71, "Cr–C": 1.81}, "neighbours": {"N": "3 C (1 at 1.33, 1 at 1.48 and 1 at 1.49 Å)", "H1, H2, H3, H4, H5, H6, H7, H8, H9, H10, H11, H12, H13, H14, H15, H16, H17, H18 and H19": "1 C at 1.08 to 1.09 Å", "Cr": "7 C (2 at 1.81 and 5 at 2.15 to 2.28 Å, the nearest two 74° apart) and 2 S at 2.40 and 2.41 Å [1 more C at 2.97 Å]", "C1, C3, C5 and C8": "3 H at 1.09 Å and 1 C at 1.52 Å", "C2 and C4": "1 H at 1.09 Å, 1 N at 1.48 to 1.49 Å and 2 C at 1.52 Å", "C6 and C11": "1 O at 1.16 Å and 1 Cr at 1.81 Å (O–C–Cr 175 to 177°)", "C7": "1 N at 1.33 Å and 2 S at 1.71 and 1.72 Å", "C9, C10, C12, C13 and C14": "1 H at 1.08 Å, 2 C at 1.41 to 1.42 Å (C–C–C 108°) and 1 Cr at 2.15 to 2.28 Å", "O1 and O2": "1 C at 1.16 Å", "S1 and S2": "1 C at 1.71 to 1.72 Å and 1 Cr at 2.40 to 2.41 Å (C–S–Cr 91°)"}, "lowest_mixture_of_other_formulas": [{"formula": "CH4", "space_group": "I-43m", "share_of_atoms": 0.417, "formation_energy_eV_per_atom": -0.258, "structure_is_from": "the Materials Project"}, {"formula": "C", "share_of_atoms": 0.276}, {"formula": "Cr(OH)3", "space_group": "R-3", "share_of_atoms": 0.12, "formation_energy_eV_per_atom": -1.597, "structure_is_by_analogy": true}, {"formula": "(NH4)2S5", "space_group": "P2_1/c", "share_of_atoms": 0.096, "formation_energy_eV_per_atom": -0.3, "structure_is_from": "the Materials Project"}, {"formula": "(NH4)2S", "space_group": "Fm-3m", "share_of_atoms": 0.07, "formation_energy_eV_per_atom": -0.377, "structure_is_from": "OQMD"}, {"formula": "Cr2S3", "space_group": "R-3", "share_of_atoms": 0.021, "formation_energy_eV_per_atom": -1.059, "structure_is_from": "the Materials Project"}], "energy_above_that_mixture_meV_per_atom": 192}, "measured": ["Measured at 173 K: a = 7.726 Å, b = 10.095 Å, c = 10.158 Å, α = 79.46°, β = 83.30° and γ = 82.67° (Goh et al., Organometallics, 2002; COD 4076915). The relaxed volume is 5.3% smaller. In the measured cell, the relaxed fractional coordinates put every atom but H within 0.09 Å of its measured place, and every H within 0.29 Å. A measured place of H is often rough, above all where it was found with X-rays, which hardly see H and put it too near the atom that it is bonded to."], "notes_on_the_results": {"notes": ["DFT reaches this structure both by itself and after a learned potential has taken the relaxation's first steps. No distortion of lower symmetry was looked for, except any that an order of spins or orbitals brings, so the crystal may be unstable against one.", "Its volume ends 5% smaller than in the measured structure from which it began. The calculation leaves out thermal and zero-point expansion.", "The strongest bonds, judged by their lengths, form separate CrC₁₄O₂NH₁₉S₂ groups, and the shortest contact between those is H–H at 2.16 Å. Between atoms other than H it is C–O at 3.19 Å.", "The formation energy is relative to N₂ molecules, H₂ molecules, antiferromagnetic bcc Cr, graphite, O₂ molecules and orthorhombic S₈.", "No moments survive from a start with parallel spins.", "The band gap is indirect, from the zone-boundary point k = (0, 0.5, 0) to the zone-boundary point k = (0, 0, 0.5). The least direct gap lies at the zone-boundary point k = (0, 0, 0.5). Here k is in the reciprocal axes of the conventional cell."]}, "run_times": {"relaxation_and_ground_state": ["The learned potential PET-OMat, first guess at the structure, which DFT may not use (78 atoms): 76 s on 4 vCPUs (AMD EPYC).", "r²SCAN+rVV10 single point, 2 runs (78 atoms, 12 k-points, spin-polarised): 11 to 14 s each on 16 vCPUs (AMD EPYC).", "r²SCAN+rVV10 relaxation, 5 runs (78 atoms): from 9 s (8 k-points, 5 steps) to 87 s (12 k-points, 13 steps) on 16 vCPUs, summing to 3.5 min.", "r²SCAN+rVV10 single point with band energies, 2 runs (78 atoms, 12 k-points): 18 s (bands at 15 k-points) and 42 s (bands at 65 k-points) on 16 vCPUs (Intel Xeon).", "Together these used 84 vCPU-minutes."]}}